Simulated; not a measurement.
{"material": "amorphous B₆₇H₂₄N₉ at 1.426 g/cm³", "family": "covalent amorphous films", "design": {"base": "B", "second": "N", "second_percent": 9, "third": "H", "third_percent": 24, "fourth": null, "fourth_percent": 0, "packing": 61}, "nominal_atomic_percent": {"B": 67.0, "H": 24.0, "N": 9.0}, "method": "One cell of this glass, which learned potentials quenched from the melt and DFT then relaxed. One cell's values scatter about the glass's. Springs hindered gas molecules from forming while it was hot, and where there is Si they also hinder any O from bonding to C or H. The density is an input. So fast a quench leaves far more dangling bonds than a real film has, and the composition may really crystallise or unmix. VASP then calculated the cells in r²SCAN+rVV10 at one k-point, without spin. A cell counts as relaxed if no force is over 0.15 eV/Å. A learned potential proposes how the ions follow a strain or a field, and directions in which it slides are pinned. That can leave one cell's modulus a fifth too high. The moduli are Voigt's averages, an upper bound. Neighbours are counted within 0.4 Å of the sum of their covalent radii but not across four-membered rings, and their means are over the atoms other than hydrogen. The mean bond length averages each kind of bond's median, and leaves out bonds to hydrogen. The formation energy is from the elements' crystals and molecules, whose runs had their own cutoff and k-meshes, with no correction. The electrons' responses are plain r²SCAN's. The spectrum is of independent electrons on a finer mesh, with the empty bands raised by HSE06's shift. The index is at 633 nm, from ε∞ in a finite field, with that spectrum's dispersion. A defect's absorption can pull a cell's index below √ε∞.", "check_against_measurements": {"summary": "Against measurements on deposited films, at their measured densities, this method's mean error, and its root-mean-square error in a change, were: Young's modulus 15% high and 31% (9 cases, and 4 with no value); index 31% high and 76% (10 cases, and 7 with no value); dielectric constant κ 4% low and 23% (13 cases, and 1 with no value). Over amorphous materials of all sorts, they were 1% high and 2% for 50 bond lengths, and 1% high and 13% for 53 coordination numbers. The index did no better than predicting no change. No formation energy or thermal conductivity was compared.", "properties": {"Young's modulus": {"bar": "missed, with an error in a change of 31%, against a bar of 22% and 143% for predicting no change", "least_change_taken_as_resolved": "37%"}, "dielectric constant κ": {"bar": "missed, with an error in a change of 23%, against a bar of 15% and 40% for predicting no change", "least_change_taken_as_resolved": "27%"}, "mean bond length": {"bar": "missed, with an error in a change of 2.7% among films, against a bar of 2% and 22% for predicting no change", "least_change_taken_as_resolved": "4%"}, "mean coordination number": {"bar": "missed, with an error in a change of 13% (15% among films), against a bar of 10% and 69% for predicting no change", "least_change_taken_as_resolved": "17%"}}, "failed": {"refractive index": "an error in a change of 76%, against a bar of 3.5% and 18% for predicting no change"}}, "atoms_in_the_cell": {"B": 82, "H": 29, "N": 11}, "density_g_per_cm3": 1.426, "youngs_modulus_gpa": 71.991, "mean_coordination": 5.258, "mean_bond_length_angstrom": 1.739, "formation_energy_ev_per_atom": -0.053, "pressure_gpa": -1.322, "bulk_modulus_gpa": 38.308, "shear_modulus_gpa": 30.33, "failures": [], "structure_from_the_learned_potential": {"cubic_cell_side_angstrom": 10.76, "positions_angstrom": {"B": [[5.567, 0.169, 3.958], [2.805, 0.672, 4.132], [3.567, 2.177, 4.682], [10.548, 10.44, 1.457], [9.391, 4.696, 6.167], [3.973, 10.208, 3.564], [4.358, 1.275, 3.434], [1.215, 8.675, 3.478], [8.772, 8.037, 3.03], [8.701, 0.938, 4.395], [6.85, 5.313, 10.591], [6.487, 8.056, 9.899], [9.638, 10.331, 4.41], [10.066, 9.514, 2.847], [10.556, 7.811, 2.874], [2.341, 8.565, 0.952], [1.718, 7.992, 8.463], [0.538, 10.266, 4.019], [2.949, 1.016, 5.963], [0.276, 8.442, 6.238], [9.279, 9.048, 5.815], [4.12, 0.783, 8.86], [4.276, 2.269, 6.306], [1.203, 0.605, 1.922], [8.145, 6.282, 0.556], [3.908, 8.904, 0.095], [4.085, 8.768, 5.226], [2.252, 9.588, 8.697], [3.731, 6.695, 2.661], [7.907, 3.143, 5.104], [3.789, 10.118, 8.067], [2.43, 6.821, 1.439], [10.087, 2.23, 6.085], [5.354, 9.107, 4.056], [1.626, 2.012, 8.871], [4.873, 7.415, 0.058], [4.482, 0.74, 7.126], [7.789, 7.617, 1.654], [5.796, 6.482, 9.627], [1.234, 9.855, 0.762], [6.861, 8.996, 0.579], [0.263, 6.287, 7.369], [5.777, 0.086, 5.899], [2.689, 8.185, 2.6], [2.36, 0.573, 0.609], [4.683, 8.195, 2.813], [10.689, 10.726, 10.518], [3.891, 6.134, 0.94], [5.368, 2.028, 4.887], [3.827, 9.385, 1.802], [6.775, 5.92, 1.605], [2.907, 10.028, 5.179], [5.679, 9.102, 5.807], [7.547, 6.654, 9.639], [9.679, 6.783, 3.92], [1.375, 9.262, 5.12], [10.651, 1.369, 0.957], [6.756, 9.919, 4.604], [2.391, 0.444, 8.544], [3.901, 10.73, 0.487], [1.594, 1.346, 7.038], [5.162, 0.672, 10.391], [0.619, 7.458, 4.598], [8.418, 7.637, 4.723], [1.565, 2.012, 1.042], [1.096, 1.415, 10.302], [1.94, 5.553, 9.052], [5.37, 8.601, 1.265], [4.615, 10.009, 9.66], [2.995, 7.339, 10.579], [6.356, 9.768, 9.699], [0.027, 10.248, 5.707], [0.703, 3.876, 7.458], [4.218, 9.993, 6.388], [5.344, 5.66, 0.487], [1.593, 10.54, 10.004], [8.09, 7.921, 10.743], [5.304, 6.925, 1.752], [5.856, 1.577, 6.643], [9.842, 7.22, 5.596], [8.303, 9.276, 4.269], [7.081, 1.199, 3.918]], "H": [[1.954, 3.062, 1.438], [7.115, 10.181, 0.23], [7.144, 10.217, 8.932], [1.399, 6.563, 4.739], [3.0, 3.177, 4.381], [9.2, 5.766, 0.768], [9.028, 8.535, 10.343], [6.921, 5.187, 2.53], [1.494, 6.104, 1.511], [7.057, 4.192, 10.258], [9.66, 5.618, 3.699], [9.88, 10.393, 9.705], [0.105, 7.27, 1.871], [2.481, 4.692, 9.683], [8.623, 9.38, 6.755], [8.183, 6.446, 8.663], [7.416, 7.123, 5.092], [4.44, 1.776, 2.366], [6.033, 1.415, 10.689], [6.177, 8.293, 6.518], [3.64, 7.675, 5.332], [9.745, 2.12, 1.177], [4.616, 1.78, 9.384], [3.694, 5.862, 3.51], [3.983, 3.276, 6.857], [6.698, 2.21, 7.181], [0.951, 1.59, 3.705], [10.383, 0.668, 7.423], [5.138, 6.191, 8.684]], "N": [[0.963, 5.197, 8.025], [0.743, 7.677, 7.453], [6.697, 2.478, 4.415], [2.244, 6.95, 9.335], [0.134, 0.888, 6.556], [9.937, 6.044, 6.486], [1.383, 0.69, 3.48], [8.972, 2.056, 5.209], [1.538, 2.728, 7.726], [10.352, 3.568, 6.577], [8.17, 4.405, 5.548]]}}, "structure_relaxed_by_dft": {"cubic_cell_side_angstrom": 10.76, "positions_angstrom": {"B": [[5.597, 0.186, 4.07], [2.793, 0.677, 4.18], [3.536, 2.201, 4.661], [0.027, 10.444, 1.431], [9.398, 4.646, 6.121], [3.95, 10.167, 3.737], [4.353, 1.203, 3.462], [1.222, 8.694, 3.452], [8.837, 8.299, 3.116], [8.602, 0.876, 4.217], [7.039, 5.361, 10.729], [6.67, 8.021, 9.878], [9.624, 10.222, 4.262], [10.39, 9.489, 2.76], [10.595, 7.79, 2.877], [2.381, 8.461, 0.879], [1.737, 7.924, 8.482], [0.54, 10.29, 4.027], [2.94, 1.023, 5.945], [0.284, 8.402, 6.262], [9.306, 9.009, 5.961], [3.995, 0.801, 8.781], [4.323, 2.263, 6.241], [1.229, 0.779, 1.987], [8.286, 6.387, 0.706], [3.961, 8.782, 0.024], [3.981, 8.754, 5.235], [2.136, 9.564, 8.684], [3.779, 6.736, 2.684], [7.903, 3.104, 4.948], [3.787, 10.101, 8.072], [2.48, 6.764, 1.447], [10.064, 2.173, 5.988], [5.312, 9.038, 4.137], [1.536, 1.959, 8.757], [4.98, 7.383, 0.024], [4.505, 0.699, 7.085], [7.89, 7.733, 1.746], [5.992, 6.449, 9.676], [1.226, 9.658, 0.594], [6.81, 9.091, 0.487], [0.282, 6.229, 7.351], [5.722, 10.672, 6.041], [2.69, 8.197, 2.57], [2.559, 1.014, 0.466], [4.694, 8.271, 2.777], [0.096, 10.732, 10.5], [3.987, 6.096, 0.983], [5.331, 2.102, 4.77], [3.774, 9.381, 1.7], [6.87, 6.021, 1.712], [2.855, 10.025, 5.239], [5.567, 8.938, 5.892], [7.745, 6.669, 9.758], [9.646, 6.891, 3.962], [1.358, 9.252, 5.137], [10.693, 1.376, 0.909], [6.643, 9.815, 4.835], [2.317, 0.359, 8.409], [3.481, 10.42, 0.36], [1.581, 1.286, 7.004], [4.347, 1.059, 10.493], [0.619, 7.48, 4.603], [8.43, 7.744, 4.857], [1.507, 2.155, 1.057], [1.116, 1.488, 10.269], [1.993, 5.462, 8.97], [5.373, 8.637, 1.222], [4.632, 10.191, 9.71], [3.051, 7.232, 10.548], [6.295, 9.758, 9.668], [10.754, 10.182, 5.715], [0.695, 3.825, 7.381], [4.167, 9.897, 6.484], [5.464, 5.687, 0.562], [1.786, 10.639, 10.066], [8.177, 8.029, 0.063], [5.378, 6.997, 1.786], [5.878, 1.537, 6.488], [9.862, 7.205, 5.636], [8.193, 9.417, 4.513], [7.018, 1.2, 3.749]], "H": [[1.794, 3.254, 1.405], [7.02, 10.281, 10.742], [7.045, 10.047, 8.766], [1.378, 6.568, 4.742], [2.936, 3.18, 4.34], [9.326, 5.867, 0.951], [9.078, 8.697, 10.429], [7.0, 5.231, 2.595], [1.557, 6.023, 1.515], [7.292, 4.229, 10.462], [9.407, 5.772, 3.655], [10.108, 10.372, 9.636], [0.03, 7.166, 1.896], [2.576, 4.591, 9.546], [8.718, 9.381, 6.938], [8.464, 6.463, 8.834], [7.433, 7.182, 5.162], [4.493, 1.697, 2.393], [5.276, 1.602, 0.234], [5.985, 8.086, 6.606], [3.484, 7.678, 5.281], [9.712, 2.029, 1.085], [4.02, 1.904, 9.492], [3.767, 5.947, 3.573], [4.129, 3.285, 6.817], [6.829, 2.085, 6.936], [0.965, 1.645, 3.842], [10.339, 0.666, 7.389], [5.398, 6.061, 8.72]], "N": [[0.983, 5.133, 7.973], [0.771, 7.618, 7.454], [6.674, 2.492, 4.288], [2.296, 6.852, 9.305], [0.083, 0.843, 6.508], [9.93, 6.001, 6.472], [1.369, 0.756, 3.531], [9.003, 1.976, 5.042], [1.539, 2.704, 7.638], [10.334, 3.508, 6.505], [8.185, 4.32, 5.495]]}}, "run_times": ["melt and quenches on learned NEPs in LAMMPS, and an anneal on PET-MAD-S 1.6, 6 runs (118 to 122 atoms): 3,888 to 6,669 s each on 4 vCPUs (AMD EPYC, Intel Xeon).", "r²SCAN+rVV10 relaxation in VASP, 6 runs (118 to 122 atoms): 684 to 2,863 s each on 16 vCPUs (AMD EPYC).", "r²SCAN response to a field in VASP, 4 runs (120 to 122 atoms): 711 to 1,142 s each on 16 vCPUs (AMD EPYC, Intel Xeon).", "r²SCAN+rVV10 force constants in VASP, 3 runs (120 to 122 atoms): 624 to 911 s each on 16 vCPUs (AMD EPYC, Intel Xeon).", "r²SCAN+rVV10 elastic constants in VASP, 5 runs (120 to 122 atoms): 975 to 2,120 s each on 16 vCPUs (AMD EPYC).", "HSE06 levels in VASP, 4 runs (120 to 122 atoms): 76 to 122 s each on 16 vCPUs (AMD EPYC, Intel Xeon).", "r²SCAN optical spectrum in VASP, 4 runs (120 to 122 atoms): 323 to 928 s each on 16 vCPUs (AMD EPYC, Intel Xeon).", "r²SCAN response to a field in VASP (again, by damped steps, as the Born charges had missed their sum rule), 3 runs (120 to 122 atoms): 1,479 to 9,921 s each on 16 vCPUs (AMD EPYC, Intel Xeon).", "r²SCAN+rVV10 force constants in VASP, with no result: 351 s on 16 vCPUs (AMD EPYC)."]}